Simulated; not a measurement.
{"formula": "HgCd3Se4", "space_group": "Pmn2_1", "property": "band gap under pressure", "method": {"name": "r²SCAN+rVV10, from cells of slightly less and more volume with the shape and atoms relaxed, at 0 K", "program": "dft", "known_error": "In our tests of r²SCAN on nine mostly stiff crystals without moments, the gap's dE/d ln V was on average 1.0 eV from the measured one and its dE/dP 7 meV per GPa, though a soft crystal's error per GPa can be many times that."}, "notes": ["The slopes leave out spin–orbit coupling, which can change them.", "The remaining notes are on the crystal's structure and ground state.", "Without spin–orbit coupling, a narrow gap in r²SCAN+rVV10 of a compound of Sb, Te, Hg or Tl can be too wide as well as too narrow.", "With spin–orbit coupling a gap in r²SCAN+rVV10 is usually too narrow, so it needn't be nearer the real one than the gap without."], "caution": "The crystal's structure or ground state is in some doubt; see the notes after the results.", "structure": {"cell": {"a": 8.643, "b": 7.488, "c": 7.061}, "sites": [["Hg", "2a", 0, 0.1661, 0], ["Cd", "2a", 0, 0.8335, 0.5008], ["Cd", "4b", 0.25, 0.6665, 0.0006], ["Se", "2a", 0, 0.1665, 0.6222], ["Se", "2a", 0, 0.8311, 0.1261], ["Se", "4b", 0.2485, 0.6658, 0.626]], "relaxed_in": "r²SCAN+rVV10", "starting_structure": "a calculated one from the Alexandria database"}, "values": {"gap_slope_with_pressure_meV_per_GPa": 37.8, "gap_slope_with_log_volume_eV": -2.03, "least_direct_gap_slope_with_log_volume_eV": -2.03, "hydrostatic_bulk_modulus_GPa": 53.7}, "ground_state": {"method": "r²SCAN+rVV10", "program": "dft", "energy_above_hull_meV_per_atom": 11, "band_gap_eV": 0.64, "band_gap_with_spin_orbit_eV": 0.53, "magnetic_order": "none"}, "notes_on_the_results": {"notes": ["With 2% less and more volume (steps of 0.02 in ln V), and the shape and atoms relaxed, the pressure changes by +1.12 and −1.02 GPa, which is a bulk modulus of 53.7 GPa. Each 1% of volume changes a by 0.34%, b by 0.34% and c by 0.31%.", "The r²SCAN+rVV10 gap changes by +40 meV when squeezed and by −41 meV when stretched, so dE/d ln V is −2.03 eV and dE/dP is 37.8 meV per GPa.", "The gap stays direct, so the least direct gap has nearly the same slope.", "The remaining notes are on the crystal's structure and ground state.", "The ground state's band edges weren't searched for again with spin–orbit coupling, so its gap with that may be too wide."]}, "run_times": {"this_property": ["r²SCAN+rVV10 relaxation in a fixed cell, 8 runs (16 atoms, 96 k-points): from 22 s (2 steps) to 53 s (5 steps) on 16 vCPUs (AMD EPYC), summing to 4.9 min.", "r²SCAN+rVV10 single point with band energies, 3 runs (16 atoms, bands at 30 k-points): from 16 s to 24 s (both of those: 54 k-points) on 16 vCPUs (AMD EPYC), summing to 57 s.", "Together these used 94 vCPU-minutes."]}}